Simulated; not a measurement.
{"formula": "Rb2NaAmCl6", "space_group": "C2/m", "property": "refractive index and optical absorption", "method": {"name": "r²SCAN+rVV10 by independent particles, moved to HSE06's gap, without excitons, local fields, phonons or spin–orbit coupling", "program": "dft", "known_error": "We have no test on magnets, and in our tests on 54 other crystals with direct gaps over 1.2 eV, it missed the refractive index measured below the gap by 3% on average."}, "notes": ["Spin–orbit coupling, which is left out, splits a partly filled f shell, and may change the gap and this spectrum markedly.", "The onsets share the error of HSE06's gap. We have no test on such magnets, and in our tests on four magnetic dioxides of actinides HSE06 missed the measured gap by 0.3 eV on average.", "The remaining notes are on the crystal's structure and ground state.", "Nearly all the compounds of Am from which the hull is built are copies of like elements' compounds, so a missing competing phase is likelier than usual.", "A partly filled 5f shell has several states in r²SCAN, and a calculation can end in one that is up to 0.1 eV per atom above the lowest, with another gap and another ranking of the magnetic orders. An order of the 5f electrons can distort a crystal far more here than it really does: in our tests it strained a cubic one by 3.5%. In our tests against measurement, r²SCAN bound trivalent americium too weakly, by about 0.8 eV for each Am atom, and tetravalent by 0.4. So it can make americium divalent where it really isn't.", "The ground state's moments on americium are the spins alone, without the orbital moments that spin–orbit coupling brings. In trivalent americium, the usual kind, the orbital moment cancels the spin, so americium may really have no moment.", "r²SCAN puts the filled 5f levels of americium too high and the empty ones too low, so the real gap may be much wider than r²SCAN's, as it was by 1.5 to 2 eV in our tests of three dioxides.", "With spin–orbit coupling a gap in r²SCAN+rVV10 is usually too narrow, so it needn't be nearer the real one than the gap without.", "r²SCAN+rVV10 can choose the wrong magnetic order, or give one to a crystal that really has none."], "caution": "Some of these results are doubtful; see the notes after them.", "values": {"refractive_index_at_long_wavelengths": 1.61, "electronic_permittivity": 2.6, "refractive_index_at_589_nm": 1.63, "refractive_index_at_589_nm_by_polarisation": {"along b": 1.62, "at 10° from a": 1.63, "nearly perpendicular to the ab plane": 1.64}, "birefringence_at_long_wavelengths": 0.016, "birefringence_at_589_nm": 0.017, "abbe_number": 47, "onset_of_direct_absorption_at_1_per_μm_eV": 3.18, "onset_above_band_gap_eV": 0.08, "onset_of_direct_absorption_at_10_per_μm_eV": 6.91, "direct_absorption_at_589_nm_per_μm": 0, "efficiency_of_an_ideal_solar_cell_0.5_μm_thick_by_direct_absorption_percent": 0.8}, "structure": {"cell": {"a": 13.027, "b": 7.371, "c": 7.691, "beta": 126.04}, "sites": [["Rb", "4i", 0.2537, 0, 0.7614], ["Na", "2a", 0, 0, 0], ["Am", "2d", 0, 0.5, 0.5], ["Cl", "4i", 0.2501, 0, 0.3355], ["Cl", "8j", 0.0469, 0.2511, 0.7942]], "relaxed_in": "r²SCAN+rVV10", "starting_structure": "a guess, made by putting other elements into another crystal's structure, with its cell estimated from like compounds, by learned potentials and a fit to DFT's volumes"}, "ground_state": {"method": "r²SCAN+rVV10", "program": "dft", "energy_above_hull_meV_per_atom": 38, "magnetic_order": "antiferromagnetic", "kind_of_order_is_decided_in_this_method": false}, "notes_on_the_results": {"notes": ["Every transition is moved up by 2.48 eV, which makes the least direct gap 3.16 eV, as in HSE06. The band gap in HSE06 is 3.10 eV, and without phonons nothing is absorbed between the two.", "The transition across r²SCAN+rVV10's least direct gap is forbidden or nearly so: its Kane energy 2|p|²/m is under 0.01 eV. No transition at that point up to 3.0 eV higher has a mean Kane energy of 1 eV.", "Some polarisation reaches 1 per μm at 3.16 eV, and each has done so by 4.90 eV. But they don't all reach it at once until 5.30 eV.", "Up to 10 eV, the mean ε₂, smoothed by 0.1 eV, has 5 peaks, of which the lowest in energy and the most prominent are 0.28 at 5.0 eV, 1.2 at 7.0 eV, 1.3 at 7.8 eV and 2.4 at 9.3 eV.", "Sunlight (AM1.5G) offers 1.4 mA/cm² above the band gap of 3.10 eV, of which a film 500 nm thick on a mirror, with no reflection at its front, absorbs 0.3 by direct transitions. With only the radiative loss of a perfect absorber with that gap, a film's efficiency would be 0.8%. That is as uncertain as the absorption near the edge.", "The shift exceeds the gap that it corrects, so the strength of the absorption near the edge is uncertain. Where that absorption is strong, the index is uncertain too, even at long wavelengths. In a magnet one shift for all transitions is crude, and those within an ion's own shell, which colour many such crystals, are missing. With Am, spin–orbit coupling could lower the edge by anything from almost nothing to about 1.2 eV, and no value from this spectrum is corrected for that. If p, d or f levels of Am form a band edge, spin–orbit coupling mixes them, which can brighten a weak or forbidden transition, though not one that parity forbids, and can shrink the spread between polarisations. r²SCAN+rVV10 misplaces the f levels of Am, so the transitions from or to them are unreliable.", "The remaining notes are on the crystal's structure and ground state.", "The crystal's relaxation began in space group Fm-3m with 10 atoms in the primitive cell, and didn't keep that symmetry.", "The magnetic order is undecided, since a start with parallel spins from this structure ends lower.", "Against the structure on which the magnetic orders were first compared, the lowest one's relaxation strains the crystal by up to 3.0% and shifts atoms by up to 0.61 Å.", "Relaxed from the crystal's structure, a start with parallel spins ends as low or lower, so the magnetic order is in doubt."]}, "run_times": {"this_property": ["HSE06 single point with band energies (20 atoms, 15 k-points, bands at 6 k-points, spin-polarised): 15 min on 16 vCPUs (Intel Xeon).", "HSE06 single point with band energies (20 atoms, 15 k-points, bands at 6 k-points, spin-polarised): 11 min on 32 vCPUs (Intel Xeon).", "PBEsol+U single point, 2 runs (20 atoms, 4 k-points, spin-polarised): 21 to 25 s each on 4 vCPUs (Intel Xeon).", "PBEsol+U search for the lowest filling of the orbitals (20 atoms, 4 k-points, spin-polarised, light settings): 3.4 min on 4 vCPUs (Intel Xeon).", "r²SCAN+rVV10 single point with independent-particle optics, 2 runs (20 atoms, 64 k-points, spin-polarised): 91 s (1 k-point for the optics, 56 empty bands) and 30 min (129 empty bands, k·p interpolation between the k-points) on 16 vCPUs (Intel Xeon).", "Together these used 19 vCPU-hours."]}}